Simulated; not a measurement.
{"formula": "Rb2Hg3ZnF12", "space_group": "R-3m", "property": "band gap", "method": {"name": "HSE06, without phonons or spin–orbit coupling", "program": "dft", "known_error": "In our tests HSE06 left no gap in two magnets that are measured to have one of about 1 eV or more."}, "notes": ["The calculation keeps the crystal's symmetry, so it could miss a gap that needs orbitals or charges to order, or atoms to pair.", "The remaining notes are on the crystal's structure and ground state.", "Without a U, r²SCAN can turn an insulating oxide or halide with moments into a metal.", "r²SCAN can give a metal moments that are too large, or that the real one lacks, and can choose the wrong order."], "caution": "The crystal's structure or ground state is in some doubt; see the notes after the results.", "structure": {"cell": {"a": 7.959, "c": 18.744}, "sites": [["Rb", "6c", 0, 0, 0.3381], ["Hg", "9d", 0.5, 0, 0.5], ["Zn", "3a", 0, 0, 0], ["F", "18h", 0.1198, 0.8802, 0.9431], ["F", "18h", 0.1286, 0.8714, 0.2095]], "relaxed_in": "r²SCAN", "starting_structure": "a calculated one from the Alexandria database"}, "values": {"band_gap_eV": 0.0, "sizes_of_the_largest_moments_within_atomic_spheres_μB": {"Hg": 0.2, "F": 0.12}}, "ground_state": {"method": "r²SCAN", "program": "dft", "energy_above_hull_meV_per_atom": 64, "band_gap_eV": 0.0, "band_gap_with_spin_orbit_eV": 0.0, "magnetic_order": "antiferromagnetic", "kind_of_order_is_decided_in_this_method": false}, "notes_on_the_results": {"notes": ["The remaining notes are on the crystal's structure and ground state.", "The magnetic order is undecided, since the lowest states are too close to rank with confidence.", "The ground state's Fermi level lies about 0.3 eV below a gap of about 2.7 eV, with 4 holes between them for every 36 atoms."]}, "run_times": {"this_property": ["HSE06 single point with band energies (36 atoms, 25 k-points, bands at 6 k-points, spin-polarised): 3.3 min on 32 vCPUs (Intel Xeon)."]}}